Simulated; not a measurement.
{"material": "perovskite CaTiO₃, as a (001) film at −1% biaxial strain", "wanted": "its permittivity, soft modes and gap, as a capacitor's dielectric", "series": ["perovskite ATiO₃, as a (001) film at −1% biaxial strain: A changes", "perovskite CaTiO₃, as a (001) film under biaxial strain: the strain changes", "perovskite CaMO₃, as a (001) film at −1% biaxial strain: M changes"], "method": "Plane-wave PAW DFT in VASP 6.6.1 (a patched build, r10), at 0 K and without spin, in a neutral periodic cell, Ca₄Ti₄O₁₂. It has a cutoff of 600 eV, mostly the GW potentials, a correction for Pulay stress, and 16 k-points, moved a quarter of a step off Γ. The learned potential PET-MAD searched for distortions from 34 shaken starts, in 2 orientations, and PBEsol relaxed its lowest 2 minima and went on from the lowest. Each functional relaxed the atoms and the lattice itself, and went on downhill wherever a vibration at Γ was unstable, alone or with a strain, whose stiffness was taken from the learned potential. So only distortions with this cell's period were tried. The film is a bulk cell with no surfaces, which can stretch and shear out of its plane. Its strain is counted from the stress-free cell's lattice in the same functional, made cubic at its own volume, and is positive in tension. Force constants are by central differences: along all 57 directions in PBEsol, and along the soft and polar ones (14 in r²SCAN+rVV10 and 14 in the LDA) in the others, with PBEsol's between the rest. Optical permittivities and Born charges are by perturbation theory, which VASP doesn't have for meta-GGAs. So each permittivity that is labelled r²SCAN+rVV10 has that functional's structure and forces, but PBEsol's optical part and Born charges on that structure. For fields of 1 MV/cm, the atoms are relaxed at fixed strain under the field's forces on their zero-field Born charges, with the symmetry that the field leaves. Gaps are on a finer mesh through Γ. A hybrid's is for the r²SCAN+rVV10 structure, as PBEsol's gap there plus the hybrid's change from it on a coarse mesh. The dielectric-dependent hybrid is PBE0 with its share of exact exchange set to 1 over PBEsol's mean optical permittivity there.", "definitions": "Permittivities are relative and at fixed strain, for one domain with classical ions at 0 K, and have no part from moving walls, hopping defects or carriers. a, b and c are the conventional axes of the ideal perovskite structure, as this cell deforms them. Where it shears them, values along a, b and c are along the three perpendicular directions that lie nearest to them. A mean is a third of the trace. A numerical range is for every force constant being 0.1 eV/Å² stiffer or softer, and a permittivity is given as over a value where a direction that carries a dipole is too flat to resolve. The permittivity between two fields is the change in electric displacement over the change in field, each applied to the relaxed cell. An axis's soft mode is the lowest transverse vibration that gives at least a tenth of the ions' permittivity along it, or else the one that gives most. Where several give about a tenth, a slight change in the forces can change which that is. Even with no strain, a film's plane can split equal vibrations, and so their share. A negative frequency is an imaginary one. A polar distortion is one that allows a polarisation which the ions on their ideal sites wouldn't, and may be only a dopant's off-centring. Shifts are from the nearest ideal sites, less the anions' mean shift. Their polarisation has no part from the electrons, and includes that of the atoms that move around a dopant or vacancy, which isn't ferroelectricity. Space groups hold within 0.012 Å, and coordinations are Hoppe's effective ones. A cell's framework is the bonds of the cations on Ti's sites, up to 1.3 times each one's mean length. The cell counts as its phase while it keeps most of the ideal framework's bonds, gains few others, and keeps roughly its shape, so it may be tilted, distorted, or rebuilt around a dopant.", "known_errors": ["Against measurements, where the first method is judged by marks that were set beforehand. In these checks alone, a cell with any polar distortion counts as having a 1/ε of 0, since none of the measured crystals is ferroelectric.", "1/ε of titanates and KTaO₃ at room temperature, in r²SCAN+rVV10, PBEsol and the LDA: 5 values are off by a mean 46%, 61% and 32%, or with signs −43%, −61% and −12% (mark 20%). That misses. Scored again afterwards, with each polar cell's own permittivity: 5 values are off by a mean 36%, 42% and 32%, or with signs −33%, −41% and −12%.", "1/ε of rutile, titanates and BaZrO₃ under 50 K, in r²SCAN+rVV10, PBEsol and the LDA: 6 values are off by a mean 32%, 49% and 31%, or with signs −27%, −49% and −2.7% (mark 20%). That misses.", "1/ε between undoped oxides or their axes, in r²SCAN+rVV10, PBEsol and the LDA: 20 changes are off by 23%, 24% and 26% of their mean size (mark 50%); the sign is right in 20, 20 and 20 of 20 (mark 80%). That passes. Scored again afterwards, with each polar cell's own permittivity: 20 changes are off by 24%, 26% and 26% of their mean size; the sign is right in 20, 19 and 20 of 20.", "Whether a crystal, alloy or strained film is ferroelectric when cold, in r²SCAN+rVV10, PBEsol and the LDA: it's right in 17, 15 and 17 of 19 (mark 80%). That passes.", "Anatase's soft mode under strain, with no measurement on strained rutile, in r²SCAN+rVV10, PBEsol and the LDA: 3 changes are off by 113%, 121% and 62% of their mean size (mark 50%); the sign is right in 3, 3 and 3 of 3 (mark 100%). That misses.", "SrTiO₃'s permittivity between ±1 MV/cm at room temperature, from a fit that is probably extrapolated, and which of two directions in rutile a field lowers more, in r²SCAN+rVV10, PBEsol and the LDA: 1 value is off by 39%, 54% and 17%, or with signs 39%, 54% and 17% (mark 30%); the sign is right in 1, 1 and 1 of 1 (mark 100%). That misses.", "Undoped oxides' soft modes at room temperature, in r²SCAN+rVV10, PBEsol and the LDA: 11 values are off by a mean 17%, 27% and 15%, or with signs −14%, −27% and −9% (mark 15%). That misses.", "Lattice constants from rutile to RuO₂, IrO₂ and SnO₂, in r²SCAN+rVV10, PBEsol and the LDA: 6 changes are off by 10%, 17% and 16% of their mean size (mark 20%); the sign is right in 6, 6 and 6 of 6 (mark 100%). That passes.", "Undoped oxides' lattice constants at room temperature, in r²SCAN+rVV10, PBEsol and the LDA: 12 values are off by a mean 0.2%, 0.3% and 1.2%, or with signs −0.2%, −0.3% and −1.2% (mark 0.5%). That passes.", "Undoped oxides' optical permittivity, which for the first method is PBEsol's on its structure, in r²SCAN+rVV10, PBEsol and the LDA: 7 values are off by a mean 15%, 16% and 15%, or with signs 15%, 16% and 15% (mark 10%). That misses.", "Undoped oxides' gaps, mostly optical ones, in HSE06, the dielectric-dependent hybrid, r²SCAN+rVV10, PBEsol and the LDA: 18 values are off by a mean 8%, 6%, 29%, 42% and 40%, or with signs −2.6%, 3.0%, −29%, −42% and −40% (mark 10%); 11 changes are off by 38%, 20%, 38%, 48% and 43% of their mean size (mark 50%); the sign is right in 10, 11, 10, 9 and 10 of 11 (mark 80%). That passes.", "Undoped CaTiO₃'s permittivity in r²SCAN+rVV10 is about 290 to 590 along its axes, against a measured 170 at room temperature (quoted by Železný and others).", "A ferroelectric cell's permittivity is that of one frozen domain. So a dopant or strain that makes it more polar can lower it here, and yet raise it at room temperature, by bringing the Curie point nearer. No such permittivity has a check against measurements.", "A finer k-mesh moved a soft mode's force constant by up to 0.1 eV/Å² in rutile, anatase and SrTiO₃, which is about 3% of a permittivity of 100, and 30% of one of 1,000. Equivalent axes can differ by as much. Four cases were repeated whole on finer meshes, which moved their gaps by under 1%.", "In the first 63 repeats in Quantum ESPRESSO, with other potentials, PBEsol's 1/ε differed by a median 3%. Soft crystals differed more: KTaO₃'s permittivity was about 330 here and 2,500 there, and BaO's 109 and 75.", "The learned potential slightly favours polar forms. Of the first 135 cells that were searched again from another seed, two ended lower, by 1 and 4 meV per formula unit. "], "doubts": ["Some of these results are doubtful; see the notes after them."], "static_permittivity_normal_to_the_film": {"r²SCAN+rVV10": 276, "PBEsol": 137, "LDA": 610}, "static_permittivity_along_a_b_c": {"r²SCAN+rVV10": [124, 123, 276], "PBEsol": [134, 137, 137], "LDA": [95.6, 102, 610]}, "mean_static_permittivity": {"r²SCAN+rVV10": 175, "PBEsol": 136, "LDA": 269}, "principal_static_permittivities": {"r²SCAN+rVV10": [123, 124, 276], "PBEsol": [131, 137, 139], "LDA": [94.7, 102, 610]}, "optical_permittivity_along_a_b_c": {"PBEsol on the r²SCAN+rVV10 structure": [6.26, 6.26, 6.15], "PBEsol": [6.24, 6.23, 6.05], "LDA": [6.3, 6.3, 6.27]}, "normal to the film": {"static_permittivity's_numerical_range": {"r²SCAN+rVV10": [249, 311], "PBEsol": [129, 145], "LDA": [497, 790]}, "permittivity_between_fields_of_±1_MV_per_cm": {"r²SCAN+rVV10": 237, "PBEsol": 258, "LDA": 191}, "polarisation_gained_in_each_field_uC_per_cm2": {"r²SCAN+rVV10": [10.13, 31.66], "PBEsol": [7.55, 37.9], "LDA": [16.86, 16.86]}, "energy_stored_in_each_field_J_per_cm3": {"r²SCAN+rVV10": [4.05, 4.07], "PBEsol": [3.32, 3.34], "LDA": [5.62, 5.62]}}, "soft_mode_along_a_b_c_per_cm": {"r²SCAN+rVV10": [136, 136, 88], "PBEsol": [132, 113, 115], "LDA": [151, 141, 61]}, "its_share_of_the_ions'_permittivity": {"r²SCAN+rVV10": [0.73, 0.4, 0.94], "PBEsol": [0.72, 0.35, 0.72], "LDA": [0.44, 0.39, 0.98]}, "the_cell's_lowest_and_highest_optical_vibration_per_cm": {"PBEsol": [113, 810]}, "gap_eV": {"r²SCAN+rVV10": 2.91, "PBEsol": 2.53, "LDA": 2.43, "HSE06": 4.05, "dielectric-dependent hybrid": 3.96}, "dielectric-dependent_hybrid's_share_of_exact_exchange": 0.161, "space_group": {"r²SCAN+rVV10": "Pm, with a polar distortion", "PBEsol": "Pm, with a polar distortion", "LDA": "P2_1/m"}, "a_b_c_A": {"r²SCAN+rVV10": [3.771, 3.771, 3.843], "PBEsol": [3.766, 3.766, 3.843], "LDA": [3.729, 3.729, 3.798]}, "angles_deg": {"r²SCAN+rVV10": [90.0, 90.9, 90.0], "PBEsol": [90.0, 91.1, 90.0], "LDA": [90.0, 91.2, 90.0]}, "volume_per_formula_unit_A3": {"r²SCAN+rVV10": 54.63, "PBEsol": 54.48, "LDA": 52.81}, "mean_polar_shift_of_Ti_along_a_b_c_A": {"r²SCAN+rVV10": [0.001, 0.0, 0.044], "PBEsol": [0.003, 0.0, 0.063], "LDA": [0.0, 0.0, 0.0]}, "polarisation_of_the_ions'_shifts_by_formal_charges_uC_per_cm2": {"r²SCAN+rVV10": 6.5, "PBEsol": 9.4, "LDA": 0.0}, "mean_angle_at_the_anions_that_join_octahedra_deg": {"r²SCAN+rVV10": 153.9, "PBEsol": 153.3, "LDA": 152.6}, "as_a_film": {"normal_along_a_b_c": [0.01, 0.0, 1.0], "mean_stress_in_the_plane_GPa": {"r²SCAN+rVV10": -3.7, "PBEsol": -3.3, "LDA": -3.8}, "energy_over_the_stress-free_cell_meV_per_formula_unit": {"r²SCAN+rVV10": 12.2, "PBEsol": 10.9, "LDA": 11.7}}, "what_explains_them_in_r²SCAN+rVV10": {"by_element": {"Ca": {"mean_bond_A": 2.448, "shortest_bond_A": 2.303, "coordination": 7.6, "largest_shift_A": 0.26, "mean_PBEsol_born_charge_along_a_b_c_e": [2.44, 2.41, 2.47]}, "Ti": {"mean_bond_A": 1.945, "shortest_bond_A": 1.919, "coordination": 6.0, "largest_shift_A": 0.05, "mean_PBEsol_born_charge_along_a_b_c_e": [6.98, 7.01, 6.7]}, "O": {"largest_shift_A": 0.46, "mean_PBEsol_born_charge_along_a_b_c_e": [-3.14, -3.14, -3.06]}}, "framework's_bonds": {"ideal": 24, "lost": 0, "new": 0}, "valence_edge": {"over_the_mean_potential_at_the_oxygen_cores_eV": 121.85, "elements'_shares": {"O": 0.95}}, "conduction_edge": {"over_the_mean_potential_at_the_oxygen_cores_eV": 124.76, "elements'_shares": {"Ti": 0.93, "O": 0.06}}}, "changes": {"from": "perovskite CaTiO₃, as a (001) film at 0% biaxial strain", "1000 over the static permittivity normal to the film": {"r²SCAN+rVV10": 1.6, "PBEsol": 6.6, "LDA": -3.4, "methods_agree_on_the_sign": "no"}, "1000 over the mean static permittivity": {"r²SCAN+rVV10": 3.4, "PBEsol": 6.5, "LDA": -1.5, "methods_agree_on_the_sign": "no"}, "the permittivity between fields of ±1 MV/cm normal to the film": {"r²SCAN+rVV10": 48.0, "PBEsol": 52.0, "LDA": 46.0, "methods_agree_on_the_sign": "yes"}, "the gap, in eV": {"r²SCAN+rVV10": 0.07, "PBEsol": 0.11, "LDA": 0.01, "HSE06": 0.08, "dielectric-dependent hybrid": 0.09, "methods_agree_on_the_sign": "too close to tell"}}, "r²SCAN+rVV10_structure": {"cell_A": [[3.709, 0.0, 3.842], [-3.833, 0.0, 3.842], [0.0, -7.541, 0.0]], "fractional_positions": {"Ca": "0.9947 0.9593 0.5000; 0.0093 0.0454 0.0000; 0.5103 0.4581 0.5000; 0.4906 0.5428 0.0000", "Ti": "0.0031 0.5050 0.7510; 0.0031 0.5050 0.2490; 0.5051 0.0027 0.7495; 0.5051 0.0027 0.2505", "O": "0.0780 0.5137 0.5000; 0.9186 0.4826 0.0000; 0.2893 0.2886 0.7939; 0.4201 0.0219 0.5000; 0.2893 0.2886 0.2061; 0.5785 0.9756 0.0000; 0.2066 0.7886 0.7896; 0.2066 0.7886 0.2104; 0.7889 0.2076 0.7107; 0.7070 0.7079 0.7068; 0.7889 0.2076 0.2893; 0.7070 0.7079 0.2932"}}, "notes_on_the_results": {"doubts": ["In the LDA a vibration that carries a dipole is so soft that the static permittivity normal to the film is uncertain by more than 20%.", "The functionals differ more than twofold on the static permittivity normal to the film.", "The cell has a polar distortion in r²SCAN+rVV10 and PBEsol but not in the LDA, so their static permittivities lie on opposite sides of a polar instability.", "In r²SCAN+rVV10 and PBEsol a field of 1 MV/cm seems to switch the cell to another polarisation or form, which may even lie slightly lower, so the permittivity between the fields includes that jump, and may not be reversible.", "In r²SCAN+rVV10 and PBEsol the cell is polar, so its permittivity may be a frozen ferroelectric's, and far from that at room temperature."]}, "run_times": ["a search with the learned potential PET-MAD, 2 runs (20 atoms): 91 to 93 s each on 16 vCPUs (AMD EPYC).", "PBEsol relaxation in VASP, 5 runs (20 atoms): 103 to 202 s each on 16 vCPUs (AMD EPYC, Intel Xeon).", "PBEsol forces on displaced atoms in VASP, 6 runs (20 atoms): 534 to 986 s each on 16 vCPUs (AMD EPYC, Intel Xeon).", "r²SCAN+rVV10 relaxation in VASP, 2 runs (20 atoms): 630 to 918 s each on 16 vCPUs (AMD EPYC).", "PBEsol permittivity and Born charges by perturbation theory in VASP, 3 runs (20 atoms): 390 to 872 s each on 16 vCPUs (AMD EPYC, Intel Xeon).", "r²SCAN+rVV10 forces on displaced atoms in VASP, 8 runs (20 atoms): 498 to 1,248 s each on 16 vCPUs (AMD EPYC, Intel Xeon).", "r²SCAN+rVV10 relaxation under constant forces in VASP, 3 runs (20 atoms): 1,021 to 1,348 s each on 16 vCPUs (AMD EPYC).", "r²SCAN+rVV10 levels on a fine mesh in VASP (20 atoms): 263 s on 16 vCPUs (AMD EPYC).", "PBEsol relaxation under constant forces in VASP, 2 runs (20 atoms): 272 to 497 s each on 16 vCPUs (AMD EPYC).", "PBEsol levels on a fine mesh in VASP, 3 runs (20 atoms): 107 to 154 s each on 16 vCPUs (AMD EPYC, Intel Xeon).", "LDA relaxation in VASP, 2 runs (20 atoms): 141 to 421 s each on 16 vCPUs (AMD EPYC).", "LDA forces on displaced atoms in VASP, 4 runs (20 atoms): 151 to 632 s each on 16 vCPUs (AMD EPYC).", "LDA permittivity and Born charges by perturbation theory in VASP (20 atoms): 676 s on 16 vCPUs (AMD EPYC).", "LDA relaxation under constant forces in VASP (20 atoms): 304 s on 16 vCPUs (Intel Xeon).", "LDA levels on a fine mesh in VASP (20 atoms): 203 s on 16 vCPUs (AMD EPYC).", "HSE06 single point in VASP, 2 runs (20 atoms): 399 to 455 s each on 32 vCPUs (AMD EPYC).", "dielectric-dependent hybrid single point in VASP (20 atoms): 368 s on 32 vCPUs (AMD EPYC)."]}